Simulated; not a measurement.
{"formula": "LaCoC2", "space_group": "Cc", "property": "pair of antisites", "of": {"defect": "Co and La on each other's sites", "charge": 0}, "method": {"name": "r²SCAN supercell, relaxed in a fixed cell", "program": "dft", "known_error": "It wasn't checked against measurement; in our tests larger cells changed it by up to 0.52 eV, and may change it by more where the two atoms aren't neighbours or leave their sites."}, "notes": ["Two nearby atoms of unlike elements, from among Co and La, were exchanged in a supercell of 64 atoms that repeats every 9.9 Å, and all atoms were relaxed in the fixed cell."], "caution": "The crystal's structure or ground state is in some doubt; see the notes after the results.", "values": {"energy_to_exchange_two_nearby_atoms_eV": 7.57}, "structure": {"cell": {"a": 5.464, "b": 5.465, "c": 7.403, "beta": 102.31}, "sites": [["La", "4a", 0, 0.075, 0], ["Co", "4a", 0.0582, 0.4271, 0.6934], ["C", "4a", 0.332, 0.1773, 0.7717], ["C", "4a", 0.4836, 0.0765, 0.9238]], "relaxed_in": "r²SCAN", "starting_structure": "a calculated one from the Materials Project"}, "ground_state": {"method": "r²SCAN", "program": "dft", "energy_above_hull_meV_per_atom": 0, "magnetic_order": "none"}, "notes_on_the_results": {"notes": ["The cheapest pair that stays exchanged is Co–La (4.25 Å), whose exchange takes 7.57 eV.", "The mean distance to the atoms that were nearest to each site goes from 2.00 to 2.52 Å with La on Co's site (4 C, which end at 2.40 to 2.57 Å) and from 2.87 to 2.70 Å with Co on La's site (4 Co and 8 C, which end at 2.09 to 3.60 Å). Those atoms are each site's nearest before the swap, and needn't be so afterwards. The distances that shorten by 0.4 Å or more, to under 3.6 Å, are 1 La–La from 4.25 to 3.56 Å, 1 Co–La from 3.86 to 3.03 Å, 1 Co–La from 3.86 to 3.22 Å, 2 Co–Co from 3.06 to 2.58 Å, 4 C–Co from 2.77 to 2.15 Å, 1 C–La from 4.36 to 3.57 Å and 14 more, which may include new bonds. In all, 1 Co, 1 La and 2 C move by 0.8 to 1.1 Å.", "The exchanged atoms' moments: Co +1.7 μB, against +0.0 on its own site. Each is counted in a sphere whose size follows the atom's shortest bond, so part of a change can come from that. It has a moment of 2.23 μB.", "A learned potential (PET-OMat) gave DFT its first guess. It also pushed the atoms around this pair to look for other minima, and the lowest that it reached in that way led DFT to the form that counts. Also relaxed: Co–La (4.25 Å) from its first guess, 0.26 eV higher. That comparison is only on the relaxation's coarser k-points. Co–La (3.04 Å), Co–La (3.06 Å) and Co–La (3.08 Å) don't count, since on relaxing one of the two atoms goes back to its own site. But the exchange of Co–La (3.04 Å) then leaves another defect, with an atom of Co 2.3 Å from the nearest Co site. That takes only about 2.9 eV, on the relaxation's k-points and with no further check, so the crystal may disorder more easily than its swap suggests.", "The remaining notes are on the crystal's structure and ground state.", "The ground state's bands, in r²SCAN, touch or overlap only slightly, and that functional can close a real gap."]}, "run_times": {"this_property": ["The learned potential PET-OMat, relaxations of a supercell with an antisite pair, 2 runs (64 atoms): 32 s (3 defect positions) and 1.9 min (1 defect position) on 16 vCPUs.", "r²SCAN relaxation in a fixed cell, 9 runs (64 atoms, 24 k-points): from 91 s (5 steps) to 9.3 min (spin-polarised, 7 steps) on 16 vCPUs, summing to 44 min.", "r²SCAN single point, 7 runs: from 20 s (8 atoms, 1,440 k-points) to 5.3 min (64 atoms, 24 k-points, spin-polarised) on 16 vCPUs, summing to 21 min.", "r²SCAN single point (8 atoms, 192 k-points): 25 s on 4 vCPUs (Intel Xeon).", "r²SCAN single point (64 atoms, 180 k-points, spin-polarised): 19 min on 32 vCPUs (Intel Xeon).", "Together these used 28 vCPU-hours.", "Its runs, timed or not, include those on the perfect crystal."]}}